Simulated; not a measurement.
{"film": "Ru", "face": "Ru(0001)", "precursor": "Ru(acac)3", "co_reactants": ["H2O"], "abbreviations": {"Hacac": "acetylacetone (enol), C5H8O2", "acac": "acetylacetonate, C5H7O2"}, "about": "A calculated cycle of thermal atomic layer deposition (ALD), in growth on one face of the film itself, so it says nothing of nucleation on another material. Its values are calculated, and use a measurement only where they say so. The precursor and the process may never have been tried, and volatility wasn't calculated. * marks an adsorbed species, (g) a gas and (s) a solid. Formulas show which atoms are joined, and no multiple bonds.", "caveat": "In rev-vdW-DF2's tests of this slab with Cl, CO and an adatom, a finer k-mesh than the energies' moved an energy of adsorption by up to 0.01 eV (0.5%), a wider cell (where the site was the same) by 0.01 eV (0.6%), and more held layers by 0.07 eV (3.3%), where the percentages are of those energies' mean size.", "series": ["Thermal ALD on Ru(0001) with H2O, in which the metal's precursor changes", "Thermal ALD on Ru(0001) from Ru(acac)3, in which the co-reactant changes", "Thermal ALD from Ru(acac)3 and H2O, in which the film or its face changes"], "conditions": "Ru(acac)3 at 10 Pa for 2 s, then H2O at 100 Pa for 10 s, each followed by 5 s in vacuum.", "method": {"slab": "The slab was cut from the crystal at rev-vdW-DF2's lattice (a = 2.711, c = 4.276 Å), and is 6.4 Å thick, with its lowest 50% of atoms held.", "dft": "Plane-wave PAW DFT in our DFT code. Each adsorbed fragment and each step was calculated alone on a slab about 11 to 14 Å wide. Learned potentials proposed poses and paths, and rev-vdW-DF2 gave the structures and the adsorbates' harmonic vibrations. r²SCAN+rVV10, optB88-vdW and RPBE are single points on those. optB88-vdW is close kin to rev-vdW-DF2, so their agreement shows little. RPBE has no dispersion, and can leave a molecule unbound on those structures, which acts as a false barrier to its landing, so its kinetics means little for bulky precursors.", "network": "The steps were listed by rule: the loss of each ligand, the scissions of small fragments, chosen transfers of H and of ligands, and the ways to volatile products. A step outside that list may be faster. A metal complex or silane that any of our cycles doses is taken only in the pose in which it lands, even where a step makes it on the face. Some have a form that is lower by 0.2 to about 2 eV, so such a step can be far too slow. A larger ligand breaks down only by the one or two routes that a rough search with the learned potential PET-MAD found easiest, and takes H in one order. That choice matters: for one Ru precursor, adding other cycles' carbon fragments cut the growth 7 to 600 times, and the precursor's own deposition thousands of times.", "rates": "Harmonic transition-state theory, on the adsorbates' own modes less a saddle's lowest, with those under 50 cm⁻¹ raised to that, and ideal gases with their full entropy. There's no tunnelling, and equivalent paths count once. Diffusion and a molecule's landing in its adsorbed state are assumed to have no barrier. An atom joins or leaves a solid, with no barrier, as a bare adatom. On a flat face a lone one usually lies well above the solid, so the last ligand may leave more easily at a real step or island. A metal atom can also do so with one of the face's O, as at a kink, and in a further run with one halogen. Either can give etching, which may or may not be real. Where DFT's layers of a compound film's own elements, or of Al or Zn, gather into islands, atoms also pass straight between those and the solids, which can speed etching as well as growth, though a step's values are a lone adatom's. Other atoms first have to leave theirs.", "simulation": "Our own mean-field rate equations, with 15 sites a nm² and nothing fitted to measurements, ran from the clean face for up to 100 cycles. Residues can go on building up for thousands, so even a growth that isn't marked as still changing may later fall, or stop. By-products never return, one with a metal, Si or B but no C or H leaves no faster than its vapour pressure in that functional allows (where it isn't also a reactant, and the calculated solids and 100 Pa of O2 can make it up; RPBE's is often many powers of ten above the others', and can give false etching), and the face keeps its structure. In a cycle, residues stay on top and block the face, and a solid that their chemical potentials favour is only noted. The precursor was also run by itself, on the steps that all its cycles on this face share, and once more with its metal's carbides, nitrides, oxides and phosphides free to grow and one atomic layer of the film within reach. Any carbon of its own can also become graphite, with no barrier, in a third such run, and in no other. In those three its own O, and its N except on a nitride, are crowded as its other fragments are. No other solid has a surface of its own, so the model can miss the growth of an oxide that ends a real window. The cycles ended sooner only where they repeated exactly, or were very slow to integrate. Any others are marked as still changing if their deposit varied by over 5% plus 0.005 atoms a nm² in the last 30, unless they swing. A swing's mean can depend on the time steps. Bare foreign adatoms that are under 1e-20 a site name no solid, unless the face also holds islands of them, or bare carbon chains.", "crowding": "A fragment's binding weakens as in DFT's layers of it, or of one with the same two or more atoms other than H, and steeply beyond the densest, which a small cell can make too sharp for a large ligand. Any other, and NH3, is raised by the layer's spreading pressure times its van der Waals footprint, and if it's volatile by at most its binding. Any attraction in DFT's layers is left out, unless single atoms gather into islands. A gas with a calculated vapour pressure counts as volatile above 1e-4 Pa, a sharp switch that can itself start or stop the growth. Only this cycle's own layers lend their curves, so another cycle on this face may crowd the same fragment differently. A molecule that may lie on top of the layer takes almost no room, so one that evaporates slowly can pile up past a layer. A metal complex's saddle is raised as its reactants are, and any other by the mean of its two sides. There are no hydrogen bonds between unlike species, so NH3 and H2O are hindered too much. In 5678 of our rev-vdW-DF2 calculations of a fragment or a saddle in a layer of another, made after this rule was chosen, the mean rise was 0.52 eV, and 0.80 eV by this rule, whose mean error was 0.50 eV (77% of the rises' mean size). 40% of those layers were of O, CO, Cl or F, and 75% on pure metals. A full layer can jam, since a step's products need their whole size in it, which can give a false lack of growth. Growth can be very sensitive to those sizes: making one residue 7% smaller cut one cycle's a hundredfold, and giving fragments that differ only in H their own sizes, in place of one, moved some onsets by over 200 K, in several functionals alike. The model also assumes that H crowds only H, that bare metal atoms crowd only each other, that a co-reactant's own O, N, halogen, Si, B, Al or Zn species crowd only each other (but for O beside a halide or oxide precursor), and that all the rest crowd each other. In DFT's layers those groups do crowd each other. The assumption stands in for a real layer's defects and for reactions on top of it, so the groups' amounts can add up to more than a real face holds. One further run has a single group. Where a layer was calculated in two cells, and its lone fragment binds more strongly in the wider one than in the narrower, that gain is left out, as is any smaller repulsion."}, "checks_against_measurements": ["This model missed our pass mark against published processes (70% of each outcome right, and temperatures within 50 K, better than guessing their median and 75% in order). So did an earlier version, whose cases guided its changes. It ran at its own doses, on flat faces, and is fitted to no case, but wasn't built blind to any. Growth counted, self-limited or not, at any temperature that the paper tried, unless one foreign solid stayed favoured. The figures are rev-vdW-DF2's. Its new cases are too few for a pass. Of 6 processes that grew the metal, it grew it in 3, but all of those are just old cases with one more dose. In 6 that grew an oxide or a nitride, it grew no metal, but nothing else either. For 7 precursors, its temperatures of decomposition were a mean 219 K from the published ones (42% of the absolute temperature; +162 K with its sign), or 120 K (23%; +40 K) if their carbon can become graphite, against 85 K for guessing their median. Many of the published ones are only upper bounds, and one is disputed. On the old cases, which are no test of the changes, it grew the metal in 19 of the 24 that did (RPBE in 4, and rev-vdW-DF2 in 2 if every adsorbate crowds every other), and wrongly in 3 of the 11 that didn't. It was off by 78 K (16%; +58 K) in 18 lowest reported temperatures of growth, against 47 K for guessing, and by 267 K (50%; +255 K) in 8 of decomposition, or 126 K (24%; +37 K) with graphite, against 86 K. Temperatures outside 50 to 650 °C count as those ends, and without graphite 9 of the 15 precursors didn't decompose below 650 °C. Most of the processes that grew the metal burn the ligands of Ru, Rh or Ir, and none confirms the model's growth from a chloride, or of a silicide or an aluminide.", "Against the tabulated enthalpies of 26 whole reactions of 12 precursors (halides, carbonyls and RuO₄), for each molecule of precursor, the mean absolute error was 1.57 eV (47% of the mean size) in rev-vdW-DF2, 1.59 (47%) in r²SCAN+rVV10, 1.94 (57%) in optB88-vdW and 1.76 (52%) in RPBE. Every one was too far uphill in every method, so the methods' spread doesn't show this error. VASP repeated three of them in all but RPBE, and was a further 0.05 to 0.36 eV uphill (2% to 13% of the error). In rev-vdW-DF2, 93 differences between them of over 0.3 eV (5.1 on average) were 15% off, and 95% had the right sign. So rev-vdW-DF2 missed our pass mark (0.5 eV and 15%). For 3 that burn two precursors' ligands, the mean absolute error was 5.53 eV (8.9% of the mean size) in rev-vdW-DF2, 4.46 (7.1%) in r²SCAN+rVV10, 5.67 (9.1%) in optB88-vdW and 4.88 (7.8%) in RPBE. So rev-vdW-DF2 missed our pass mark (the same).", "Against 15 barriers of small molecules on Ru, Rh, Ir and NiAl, derived from measurements (three are those of functionals that match molecular beams, one of them RPBE), the mean absolute error was 0.41 eV (46% of the mean size) in rev-vdW-DF2, 0.50 (55%) in r²SCAN+rVV10, 0.35 (39%) in optB88-vdW and 0.16 (18%) in RPBE. On average rev-vdW-DF2 put the 7 from the gas 0.56 eV (77%) too low, the 5 splittings on the surface 0.29 eV (31%) too low and the 3 recombinations 0.28 eV (22%) too high. In rev-vdW-DF2, 29 differences between them of over 0.2 eV (0.87 on average) were 58% off, and 86% had the right sign. So rev-vdW-DF2 missed our pass mark (0.2 eV and 25%, with differences under 50% off and 85% right in sign). RPBE met it. Trends between faces are barely tested. No measured case had a halogen, a precursor or a large ligand, or was on Mo or a silicide.", "Against 9 binding energies of H, O and small molecules on Ru, Rh and Ir, derived from measurements, the mean absolute error was 0.33 eV (29% of the mean size) in rev-vdW-DF2, 0.49 (43%) in r²SCAN+rVV10, 0.33 (29%) in optB88-vdW and 0.29 (25%) in RPBE. In rev-vdW-DF2, all of them were too strong. RPBE's error is mostly that of NH₃ and two alkanes, which it binds too weakly or not at all. In rev-vdW-DF2, 7 differences between them of over 0.2 eV (0.61 on average) were 25% off, and 100% had the right sign. So rev-vdW-DF2 missed our pass mark (0.2 eV and 25%, with differences under 50% off and 85% right in sign). Trends between faces are barely tested. No measured case had a halogen, a precursor or a large ligand, or was on Mo or a compound."], "this_network": {"fragments": 54, "steps": {"with a saddle": 80, "with no saddle on their lowest proposed path": 2, "with an estimated top": 1}, "layers": 11}, "how_steps_are_given": "Each functional's list is the reaction energy and the barrier (electronic, in eV), and log10 of the rate constant per second at 200, 300 and 400 °C. All are for the bare face, and count from reactants that lie apart, so crowding changes them. A rate is the constant times each reactant's coverage, and a landing's is for one site at its dose's pressure. The bonds and the prefactor are rev-vdW-DF2's, and the prefactor goes with the electronic barrier at 300 °C. The lists of fastest steps rank only scissions, chosen transfers and desorption, and not additions or most other reverse steps, which may be faster.", "cycle": {"simulation": "rev-vdW-DF2's at 350 °C", "outcome": "self-limited growth", "its last cycle's balance for each Ru atom, to two figures, without traces but with side reactions, which an endless supply of gas can make huge": "Ru(acac)3(g) + 18 H2O(g) → Ru(s) + 8.7 CO2(g) + 6.3 CO(g) + 28 H2(g)", "route": "One closed route along that cycle's net flows, for one unit of Ru. Others run beside it, so its net reaction needn't be the balance.", "net": {"reaction": "Ru(acac)3(g) + 24 H2O(g) → Ru(s) + 15 CO2(g) + 69/2 H2(g)", "electronic energy, and free energy at 200, 300 and 400 °C with each gas at 1 bar, in eV": {"rev-vdW-DF2": [12.68, -6.7, -9.42, -12.24], "r²SCAN+rVV10": [15.95, -3.43, -6.15, -8.97], "optB88-vdW": [11.66, -7.72, -10.45, -13.26], "RPBE": [10.31, -9.07, -11.79, -14.61]}, "agreement": "The functionals agree on the sign at 300 °C, where they differ by up to 5.64 eV, or 60% of its mean size.", "by_other_methods": {"about": "Enthalpy at 298 K, partly from measurement. The gases and the solid's free atoms are in each method, in Gaussians, with rev-vdW-DF2's vibrations. The atoms condense by their elements' measured enthalpies of sublimation (CRC Handbook, 2000), and a compound forms from its elements in rev-vdW-DF2. It has no spin–orbit coupling, whose lowering of a heavy atom would put deposition further downhill. No rate or simulation uses it. Against the tabulated enthalpies of 12 reductions of gaseous halides and oxides by H₂, the mean absolute error was 0.46 eV (20% of the mean size) in ωB97M-V, 0.55 (23%) in ωB97M(2) and 0.35 (15%) in CCSD(T). So ωB97M-V missed our pass mark (0.5 eV and 15%). On the 26 reactions by which the slabs' methods were checked, the mean absolute error was 0.72 eV (21% of the mean size) in ωB97M-V, 0.85 (25%) in ωB97M(2) and 0.32 (9.4%) in CCSD(T). On the 3 that burn ligands, the mean absolute error was 1.68 eV (2.7% of the mean size) in ωB97M-V, 1.68 (2.7%) in ωB97M(2) and 0.32 (2.1%) in CCSD(T) (on the 1 that gave a value). No scored case had Rh or Ir.", "enthalpy_at_25_°C_eV": {"ωB97M-V": 10.87, "ωB97M(2)": 10.04}}}, "doses": [{"dose": "Ru(acac)3", "sum": "Ru(acac)3(g) + 12 O* → Ru(s) + 9 CO2(g) + 21/2 H2(g) + 6 C*", "steps": [{"step": "Ru(acac)3(g) → Ru(acac)3*", "rev-vdW-DF2": [-3.3, 0.0, 3.6, 3.6, 3.5], "r²SCAN+rVV10": [-3.88, 0.0, 3.6, 3.6, 3.5], "optB88-vdW": [-3.23, 0.0, 3.6, 3.6, 3.5], "RPBE": [1.01, 1.01, -16.8, -15.0, -13.7]}, {"step": "Ru(acac)3* → Ru(CH3C(O)CHC(CH2)O)(acac)2* + H*", "rev-vdW-DF2": [-1.77, 0.24, 11.6, 11.9, 12.0], "r²SCAN+rVV10": [-2.25, 0.13, 12.8, 12.8, 12.8], "optB88-vdW": [-1.5, 0.34, 10.5, 10.9, 11.3], "RPBE": [-0.39, 0.28, 11.2, 11.5, 11.7], "bonds_at_the_saddle": "C–H 1.42 Å", "log10_prefactor": 14.0}, {"step": "Ru(CH3C(O)CHC(CH2)O)(acac)2* → Ru(acac)2* + CH3C(O)CHC(CH2)O*", "rev-vdW-DF2": [-0.54, 0.59, 7.0, 8.1, 8.9], "r²SCAN+rVV10": [-0.44, 0.82, 4.5, 6.1, 7.2], "optB88-vdW": [-0.43, 0.57, 7.3, 8.3, 9.1], "RPBE": [-0.67, 0.37, 9.4, 10.1, 10.6], "bonds_at_the_saddle": "Ru–O 2.77 Å", "log10_prefactor": 13.3}, {"step": "Ru(acac)2* → Ru(CH3C(O)CHC(CH2)O)(acac)* + H*", "rev-vdW-DF2": [-0.67, 0.23, 11.9, 12.1, 12.3], "r²SCAN+rVV10": [-0.81, 0.16, 12.7, 12.8, 12.9], "optB88-vdW": [-0.61, 0.32, 11.0, 11.3, 11.6], "RPBE": [-0.55, 0.34, 10.7, 11.1, 11.4], "bonds_at_the_saddle": "C–H 1.40 Å", "log10_prefactor": 14.1}, {"step": "Ru(CH3C(O)CHC(CH2)O)(acac)* → Ru(acac)* + CH3C(O)CHC(CH2)O*", "note": "Its top is the highest of several saddles.", "rev-vdW-DF2": [0.34, 1.27, 0.2, 2.5, 4.1], "r²SCAN+rVV10": [0.42, 1.4, -1.2, 1.3, 3.1], "optB88-vdW": [0.26, 1.33, -0.4, 2.0, 3.7], "RPBE": [-0.86, 1.04, 2.6, 4.5, 5.8], "bonds_at_the_saddle": "Ru–O 2.94 Å", "log10_prefactor": 13.6}, {"step": "Ru(acac)* → Ru(CH3C(O)CHC(CH2)O)* + H*", "rev-vdW-DF2": [-0.72, 0.23, 10.7, 10.9, 11.0], "r²SCAN+rVV10": [-0.91, 0.08, 12.4, 12.2, 12.1], "optB88-vdW": [-0.56, 0.43, 8.6, 9.2, 9.5], "RPBE": [0.11, 1.06, 1.9, 3.6, 4.8], "bonds_at_the_saddle": "C–H 1.39 Å", "log10_prefactor": 12.9}, {"step": "Ru(CH3C(O)CHC(CH2)O)* → Ru* + CH3C(O)CHC(CH2)O*", "rev-vdW-DF2": [-0.05, 0.51, 7.1, 8.0, 8.7], "r²SCAN+rVV10": [-0.1, 0.51, 7.1, 8.0, 8.7], "optB88-vdW": [0.04, 0.51, 7.1, 8.0, 8.7], "RPBE": [0.18, 0.55, 6.7, 7.7, 8.4], "bonds_at_the_saddle": "Ru–O 2.33 Å", "log10_prefactor": 12.5}, {"step": "CH3C(O)CHC(CH2)O* → CH2C(O)CHC(CH2)O* + H*", "times": "3", "rev-vdW-DF2": [-0.6, 0.17, 11.9, 12.1, 12.2], "r²SCAN+rVV10": [-0.65, 0.18, 11.8, 12.0, 12.1], "optB88-vdW": [-0.53, 0.25, 11.0, 11.3, 11.5], "RPBE": [-0.47, 0.27, 10.9, 11.2, 11.4], "bonds_at_the_saddle": "C–H 1.44 Å", "log10_prefactor": 13.5}, {"step": "CH2C(O)CHC(CH2)O* → CH2C(O)CHC(CH)O* + H*", "times": "3", "rev-vdW-DF2": [0.43, 0.96, 4.6, 6.2, 7.2], "r²SCAN+rVV10": [0.42, 0.98, 4.4, 6.0, 7.1], "optB88-vdW": [0.56, 1.09, 3.3, 5.0, 6.3], "RPBE": [0.59, 1.13, 2.9, 4.7, 6.0], "bonds_at_the_saddle": "C–H 1.65 Å", "log10_prefactor": 14.6}, {"step": "CH2C(O)CHC(CH)O* → CH2C(O)CHC(C)O* + H*", "times": "3", "rev-vdW-DF2": [-0.2, 0.45, 9.4, 10.1, 10.6], "r²SCAN+rVV10": [-0.29, 0.41, 9.9, 10.5, 10.9], "optB88-vdW": [-0.16, 0.5, 8.9, 9.7, 10.2], "RPBE": [-0.2, 0.45, 9.4, 10.1, 10.5], "bonds_at_the_saddle": "C–H 1.62 Å", "log10_prefactor": 14.0}, {"step": "CH2C(O)CHC(C)O* → CH2C(CH)O* + CCO*", "times": "3", "rev-vdW-DF2": [0.13, 0.92, 5.1, 6.7, 7.9], "r²SCAN+rVV10": [0.21, 1.06, 3.6, 5.5, 6.9], "optB88-vdW": [0.12, 0.91, 5.2, 6.8, 8.0], "RPBE": [-0.25, 0.66, 7.9, 9.1, 9.9], "bonds_at_the_saddle": "C–C 1.93 Å", "log10_prefactor": 14.9}, {"step": "CH2C(CH)O* → CH2C(C)O* + H*", "times": "3", "rev-vdW-DF2": [-0.27, 0.37, 10.2, 10.7, 11.1], "r²SCAN+rVV10": [-0.33, 0.36, 10.3, 10.8, 11.2], "optB88-vdW": [-0.23, 0.41, 9.7, 10.3, 10.8], "RPBE": [-0.22, 0.41, 9.7, 10.3, 10.8], "bonds_at_the_saddle": "C–H 1.61 Å", "log10_prefactor": 14.0}, {"step": "CH2C(C)O* → CCO* + CH2*", "times": "3", "rev-vdW-DF2": [-0.27, 0.54, 8.8, 9.7, 10.3], "r²SCAN+rVV10": [-0.24, 0.63, 7.9, 9.0, 9.7], "optB88-vdW": [-0.24, 0.61, 8.1, 9.1, 9.8], "RPBE": [-0.49, 0.41, 10.3, 10.9, 11.3], "bonds_at_the_saddle": "C–C 1.91 Å", "log10_prefactor": 14.5}, {"step": "CH2* → CH* + H*", "times": "3", "rev-vdW-DF2": [-0.59, 0.07, 12.9, 12.9, 13.0], "r²SCAN+rVV10": [-0.65, 0.06, 13.0, 13.0, 13.0], "optB88-vdW": [-0.57, 0.08, 12.7, 12.8, 12.8], "RPBE": [-0.55, 0.07, 12.8, 12.9, 12.9], "bonds_at_the_saddle": "C–H 1.50 Å", "log10_prefactor": 13.5}, {"step": "Ru* → Ru(s)", "reaction_energy_eV": {"rev-vdW-DF2": -1.34, "r²SCAN+rVV10": -1.37, "optB88-vdW": -1.26, "RPBE": -1.24}}, {"step": "CCO* → CO* + C*", "times": "9", "rev-vdW-DF2": [-0.63, 0.38, 9.0, 9.6, 10.0], "r²SCAN+rVV10": [-0.81, 0.31, 9.7, 10.2, 10.6], "optB88-vdW": [-0.62, 0.43, 8.4, 9.2, 9.7], "RPBE": [-0.59, 0.44, 8.4, 9.1, 9.6], "bonds_at_the_saddle": "C–C 1.76 Å", "log10_prefactor": 13.0}, {"step": "CO* + O* → CO2*", "times": "9", "rev-vdW-DF2": [1.39, 1.67, -4.9, -1.8, 0.4], "r²SCAN+rVV10": [1.45, 1.85, -6.7, -3.3, -0.9], "optB88-vdW": [1.46, 1.68, -5.0, -1.9, 0.3], "RPBE": [1.5, 1.68, -4.9, -1.8, 0.3], "bonds_at_the_saddle": "O–C 1.69 Å", "log10_prefactor": 12.9}, {"step": "CO2* → CO2(g)", "times": "9", "rev-vdW-DF2": [0.5, 0.5, 10.9, 11.8, 12.4], "r²SCAN+rVV10": [0.74, 0.74, 8.3, 9.7, 10.6], "optB88-vdW": [0.45, 0.45, 11.4, 12.2, 12.8], "RPBE": [-0.37, 0.0, 13.0, 13.1, 13.1], "log10_prefactor": 16.2}, {"step": "CH* + C* → CHC*", "times": "3", "rev-vdW-DF2": [0.3, 1.35, -1.4, 1.1, 2.9], "r²SCAN+rVV10": [0.41, 1.48, -2.8, 0.0, 1.9], "optB88-vdW": [0.32, 1.36, -1.5, 1.1, 2.8], "RPBE": [0.26, 1.31, -0.9, 1.5, 3.2], "bonds_at_the_saddle": "C–C 2.12 Å", "log10_prefactor": 13.0}, {"step": "CHC* → C2* + H*", "times": "3", "rev-vdW-DF2": [0.48, 1.31, 0.7, 2.9, 4.5], "r²SCAN+rVV10": [0.42, 1.31, 0.7, 2.9, 4.5], "optB88-vdW": [0.52, 1.35, 0.3, 2.6, 4.2], "RPBE": [0.55, 1.37, 0.0, 2.4, 4.0], "bonds_at_the_saddle": "C–H 1.60 Å", "log10_prefactor": 14.4}, {"step": "C2* + O* → CCO*", "times": "3", "rev-vdW-DF2": [0.15, 2.1, -9.1, -5.2, -2.5], "r²SCAN+rVV10": [0.38, 2.34, -11.6, -7.3, -4.2], "optB88-vdW": [0.06, 2.11, -9.2, -5.3, -2.5], "RPBE": [-0.3, 2.02, -8.3, -4.5, -1.9], "bonds_at_the_saddle": "C–O 1.78 Å", "log10_prefactor": 13.3}, {"step": "2 H* → H2*, with no saddle by assumption", "times": "21/2", "note": "Many starts of H2* fell apart as they relaxed on the learned potential PET-MAD, so the simulation lets it split and rejoin with no saddle, beside any path that has one. DFT didn't test that.", "reaction_energy_eV": {"rev-vdW-DF2": 0.71, "r²SCAN+rVV10": 0.77, "optB88-vdW": 0.67, "RPBE": 0.66}}, {"step": "H2* → H2(g)", "times": "21/2", "rev-vdW-DF2": [0.52, 0.52, 9.1, 9.9, 10.5], "r²SCAN+rVV10": [0.69, 0.69, 7.3, 8.5, 9.3], "optB88-vdW": [0.44, 0.44, 9.9, 10.6, 11.1], "RPBE": [0.28, 0.28, 11.6, 12.0, 12.3], "log10_prefactor": 14.5}]}, {"dose": "H2O", "sum": "24 H2O(g) + 6 C* → 6 CO2(g) + 24 H2(g) + 12 O*", "steps": [{"step": "H2O(g) → H2O*", "times": "24", "rev-vdW-DF2": [-0.61, 0.0, 5.3, 5.2, 5.2], "r²SCAN+rVV10": [-0.74, 0.0, 5.3, 5.2, 5.2], "optB88-vdW": [-0.61, 0.0, 5.3, 5.2, 5.2], "RPBE": [-0.17, 0.0, 4.6, 4.5, 4.5]}, {"step": "CO2* → CO2(g)", "times": "6", "values": "as above"}, {"step": "H2* → H2(g)", "times": "24", "values": "as above"}, {"step": "H2O* + O* → 2 OH*", "times": "24", "rev-vdW-DF2": [0.2, 0.53, 7.3, 8.0, 8.6], "r²SCAN+rVV10": [0.18, 0.61, 6.5, 7.4, 8.0], "optB88-vdW": [0.21, 0.54, 7.2, 8.0, 8.6], "RPBE": [0.39, 0.57, 6.9, 7.7, 8.3], "bonds_at_the_saddle": "O–H 1.30 Å, H–O 1.16 Å", "log10_prefactor": 12.7}, {"step": "OH* → H* + O*", "times": "48", "rev-vdW-DF2": [-0.73, 0.91, 4.6, 6.1, 7.1], "r²SCAN+rVV10": [-0.81, 0.96, 4.0, 5.6, 6.7], "optB88-vdW": [-0.7, 0.94, 4.3, 5.8, 6.8], "RPBE": [-0.67, 0.95, 4.2, 5.7, 6.8], "bonds_at_the_saddle": "O–H 1.33 Å", "log10_prefactor": 14.1}, {"step": "C* + O* → CO*", "times": "6", "rev-vdW-DF2": [0.25, 2.28, -10.4, -6.1, -3.2], "r²SCAN+rVV10": [0.44, 2.51, -12.7, -8.1, -4.8], "optB88-vdW": [0.18, 2.3, -10.6, -6.3, -3.3], "RPBE": [-0.21, 2.21, -9.6, -5.5, -2.6], "bonds_at_the_saddle": "C–O 1.77 Å", "log10_prefactor": 13.9}, {"step": "CO* + O* → CO2*", "times": "6", "values": "as above"}, {"step": "2 H* → H2*, with no saddle by assumption", "times": "24", "values": "as above"}]}]}, "competing_reactions": {"fastest_steps_of_each_reactant_and_ligand": {"Ru(acac)3*": [{"step": "Ru(acac)3* → Ru(CH3C(O)CHC(CH2)O)(acac)2* + H*", "values": "as above"}, {"step": "Ru(acac)3* → Ru(acac)2* + acac*", "note": "Its top is the highest of several saddles.", "rev-vdW-DF2": [-1.77, 0.41, 8.1, 8.9, 9.5], "r²SCAN+rVV10": [-1.97, 0.45, 7.7, 8.6, 9.2], "optB88-vdW": [-1.48, 0.37, 8.5, 9.3, 9.8], "RPBE": [-0.64, 0.32, 9.1, 9.8, 10.2], "bonds_at_the_saddle": "Ru–O 2.08 Å", "log10_prefactor": 12.5}, {"step": "Ru(acac)3* + H* → Ru(acac)2* + Hacac*", "note": "Its top isn't a converged saddle, but is held where a learned potential's was.", "rev-vdW-DF2": [-1.18, 1.11, 1.6, 3.7, 5.1], "r²SCAN+rVV10": [-1.3, 1.11, 1.7, 3.7, 5.2], "optB88-vdW": [-0.93, 1.08, 1.9, 3.9, 5.3], "RPBE": [-0.16, 0.96, 3.2, 5.0, 6.3], "log10_prefactor": 13.4}, {"step": "Ru(acac)3* → Ru(acac)3(g)", "rev-vdW-DF2": [3.3, 3.3, -12.5, -6.3, -1.9], "r²SCAN+rVV10": [3.88, 3.88, -18.7, -11.4, -6.3], "optB88-vdW": [3.23, 3.23, -11.8, -5.7, -1.4], "RPBE": [-1.01, 0.0, 13.0, 13.1, 13.1], "log10_prefactor": 22.7}], "H2O*": [{"step": "acac* + H2O* → Hacac* + OH*", "rev-vdW-DF2": [0.06, 0.18, 10.8, 11.0, 11.0], "r²SCAN+rVV10": [0.05, 0.17, 11.0, 11.1, 11.1], "optB88-vdW": [0.06, 0.16, 11.0, 11.1, 11.2], "RPBE": [0.2, 0.3, 9.6, 9.9, 10.2], "bonds_at_the_saddle": "O–H 1.17 Å, O–H 1.26 Å", "log10_prefactor": 12.6}, {"step": "H2O* → H2O(g)", "rev-vdW-DF2": [0.61, 0.61, 9.0, 9.9, 10.6], "r²SCAN+rVV10": [0.74, 0.74, 7.6, 8.8, 9.6], "optB88-vdW": [0.61, 0.61, 9.0, 10.0, 10.6], "RPBE": [0.17, 0.17, 13.0, 13.1, 13.1], "log10_prefactor": 15.3}, {"step": "H2O* + O* → 2 OH*", "values": "as above"}], "acac*": [{"step": "acac* → CH3C(O)CHC(CH2)O* + H*", "rev-vdW-DF2": [-0.54, 0.24, 12.0, 12.2, 12.4], "r²SCAN+rVV10": [-0.72, 0.12, 13.0, 13.1, 13.1], "optB88-vdW": [-0.45, 0.34, 11.0, 11.4, 11.7], "RPBE": [-0.41, 0.34, 11.0, 11.4, 11.7], "bonds_at_the_saddle": "C–H 1.43 Å", "log10_prefactor": 14.4}, {"step": "acac* + H2O* → Hacac* + OH*", "values": "as above"}]}, "the_precursor_alone": {"about": "One dose and purge of the precursor on the clean face at 400 °C, in rev-vdW-DF2's simulation.", "gases_given_off_less_taken_up_per_nm2": {"H2(g)": 8.9, "CO(g)": 5.1, "Ru(acac)3(g)": -0.85}, "left_on_each_nm2": {"C2*": 2.9, "C*": 1.8}, "one_of_its_routes": "Ru(acac)3(g) → Ru(s) + 6 CO(g) + 21/2 H2(g) + 3 C2* + 3 C*", "steps": [{"step": "Ru(acac)3(g) → Ru(acac)3*", "values": "as above"}, {"step": "Ru(acac)3* → Ru(CH3C(O)CHC(CH2)O)(acac)2* + H*", "values": "as above"}, {"step": "Ru(CH3C(O)CHC(CH2)O)(acac)2* → Ru(acac)2* + CH3C(O)CHC(CH2)O*", "values": "as above"}, {"step": "Ru(acac)2* → Ru(CH3C(O)CHC(CH2)O)(acac)* + H*", "values": "as above"}, {"step": "Ru(CH3C(O)CHC(CH2)O)(acac)* → Ru(acac)* + CH3C(O)CHC(CH2)O*", "values": "as above"}, {"step": "Ru(acac)* → Ru(CH3C(O)CHC(CH2)O)* + H*", "values": "as above"}, {"step": "Ru(CH3C(O)CHC(CH2)O)* → Ru* + CH3C(O)CHC(CH2)O*", "values": "as above"}, {"step": "CH3C(O)CHC(CH2)O* → CH2C(O)CHC(CH2)O* + H*", "times": "3", "values": "as above"}, {"step": "CH2C(O)CHC(CH2)O* → CH2C(O)CHC(CH)O* + H*", "times": "3", "values": "as above"}, {"step": "CH2C(O)CHC(CH)O* → CH2C(O)CHC(C)O* + H*", "times": "3", "values": "as above"}, {"step": "CH2C(O)CHC(C)O* → CH2C(CH)O* + CCO*", "times": "3", "values": "as above"}, {"step": "CH2C(CH)O* → CH2C(C)O* + H*", "times": "3", "values": "as above"}, {"step": "CH2C(C)O* → CCO* + CH2*", "times": "3", "values": "as above"}, {"step": "CCO* → CO* + C*", "times": "6", "values": "as above"}, {"step": "CO* → CO(g)", "times": "6", "rev-vdW-DF2": [2.03, 2.03, -5.3, -1.7, 0.8], "r²SCAN+rVV10": [2.22, 2.22, -7.3, -3.4, -0.6], "optB88-vdW": [1.99, 1.99, -4.8, -1.3, 1.1], "RPBE": [1.65, 1.65, -1.2, 1.7, 3.7], "log10_prefactor": 16.2}, {"step": "CH2* → CH* + H*", "times": "3", "values": "as above"}, {"step": "CH* + C* → CHC*", "times": "3", "values": "as above"}, {"step": "CHC* → C2* + H*", "times": "3", "values": "as above"}, {"step": "2 H* → H2*, with no saddle by assumption", "times": "21/2", "values": "as above"}, {"step": "H2* → H2(g)", "times": "21/2", "values": "as above"}, {"step": "Ru* → Ru(s)", "values": "as above"}]}, "by_thermodynamics": {"about": "Each reactant's most favourable overall reaction by itself or with the film, whatever its rate, among the calculated solids and this network's gases, by rev-vdW-DF2's free energy at 300 °C.", "Ru(acac)3": {"reaction": "Ru(acac)3(g) → Ru(s) + 27/4 C(s) + 3 CO2(g) + 21/4 CH4(g)", "electronic energy, and free energy at 200, 300 and 400 °C with each gas at 1 bar, in eV": {"rev-vdW-DF2": [-4.47, -9.47, -10.4, -11.32], "r²SCAN+rVV10": [-4.12, -9.11, -10.05, -10.97], "optB88-vdW": [-4.3, -9.3, -10.24, -11.15], "RPBE": [-5.27, -10.27, -11.2, -12.12]}, "agreement": "The functionals agree on the sign at 300 °C, where they differ by up to 1.15 eV, or 11% of its mean size."}, "H2O": "none"}, "decomposition_in_the_gas": {"method": "Single points in Gaussian bases in our DFT code, on PBE0-D3(BJ) structures, for the single steps that a search with the learned potential OrbMol-v2 found likeliest. Saddles have transition-state theory's rates, and bonds that break without one a ceiling, from rejoining at every collision. The rates are for 10 Pa of the vapour in 100 Pa of N2, and are forward ones alone, so less is lost where the products rejoin. Surfaces, chains and routes of several steps aren't counted, and can be far faster. Against 5 measured rates of silanes' and aluminium alkyls' eliminations at high pressure, the rates were off by a mean factor of 18.1 in ωB97M-V, 19.8 in PBE0-D3(BJ) and 86.0 in r²SCAN-D4. As free-energy barriers, in ωB97M-V, 8 differences between them of over 0.2 eV (0.68 on average) were 29% off, and 100% had the right sign. So ωB97M-V missed our pass mark (tenfold, with differences under 50% off and 85% right in sign). No transition metal's rate was checked, nor the slowing at low pressure. These rates aren't in the simulation.", "Ru(acac)3": {"fastest_at_400_°C": "Ru(acac)3 → Ru(CH3C(O)CHCO)(acac)2 + CH3", "log10 of a ceiling on the calculated channels' forward rate per second at 200, 300 and 400 °C": {"ωB97M-V": [-11.2, -6.0, -2.2], "PBE0-D3(BJ)": [-10.8, -5.5, -1.7], "r²SCAN-D4": [-7.6, -3.1, 0.1], "ωB97M(2)": [-9.3, -4.5, -1.1]}}, "H2O": {"fastest_at_400_°C": "H2O → OH + H", "log10 of a ceiling on the calculated channels' forward rate per second at 200, 300 and 400 °C": {"ωB97M-V": [-45.4, -36.0, -29.4], "PBE0-D3(BJ)": [-44.1, -35.0, -28.5], "r²SCAN-D4": [-44.1, -34.9, -28.5], "ωB97M(2)": [-45.7, -36.3, -29.6], "CCSD(T)": [-45.7, -36.3, -29.6]}}}}, "simulated_growth": {"about": "Simulated every 25 °C. Growth is the metal's atoms a nm² in the last cycle, and counts from 0.15. It's unlimited, as in chemical vapour deposition, if it's over 30 or if a dose of the precursor by itself still deposits over a quarter as much after 200 to 1,900 s of it, on the shared steps, which lack any traps or routes that this cycle's add. That deposit may then still be changing, by tenfold or more. What one reactant deposits otherwise is named at about that share, and etching is a net loss of the metal. Such rates assume an endless supply of gas. Self-limited growth needn't be saturated, since the cycle may clear the residues that stop a reactant by itself. A window is where growth is self-limited, the metal's share of the deposit is within 9 at.% of the film's, the precursor doesn't go on depositing with its residues, and no foreign solid is named. One is named only if it's favoured at the end of every dose (in unlimited growth, of the precursor's), among the elements and the incomplete set of compounds, nearly all binary, that were calculated. The face also has to hold over one atom a nm² of each of its foreign elements, even if only in whole ligands, so a solid may be favoured within a window too. Of several, the one that gains most for each of its atoms is named, though another may be more stable. Wherever growth passed those tests as self-limited, up to five cycles were also run with the precursor's dose 100 times as long, and likewise with that of any co-reactant with Al or Zn. The precursor's part of a deposit is its metal, and that co-reactant's is all the rest. Unless that part was then under 4.5 atoms a nm², or under 7.5 times the usual growth, whole runs followed with the dose 10 and 100 times as long, and one that swings gives its mean. A rise from one length to the next is steep if each usual dose's length adds over 0.15 atoms a nm², and over a quarter of the usual growth. Growth doesn't count as self-limited where that part passes 45 atoms a nm² (80 for the precursor on a metal, with a co-reactant of Si or B, or with one of Al or Zn where the precursor alone deposits under 0.15) with or after a steep rise, even if it then levels off. Where the hundredfold dose gave under 45, but over 13.5 and over 22.5 times the usual growth, a dose 1,000 times as long was run too, which counts only if its own rise is steep. All those runs start from the clean face, which a longer dose can poison sooner, so a rise can be missed. The amounts are given up to 400 °C, and not for the further runs. All four functionals put every checked deposition from a halide, a carbonyl or RuO4 too far uphill, by about half of its enthalpy's mean size, so a lack of growth, or etching, may be false even where they agree.", "doubt": "The precursor's carbon has no sink in the model's main runs, so any that stays shuts the face, and limits the growth by assumption. A lack of deposition by the precursor alone, or a window's upper end, is therefore no sign that it's stable. In the other limit, if its carbon can also become graphite with no barrier, which may be too easy, the precursor alone first goes on depositing at 175 °C in rev-vdW-DF2. Only bare C atoms and chains become graphite, so any other fragments can jam the face, and delay that by over 100 K. Whether rev-vdW-DF2 has a window rests on which adsorbates are assumed to crowd each other.", "rev-vdW-DF2": {"outcomes": {"50 to 200 °C": "no growth of Ru, with solid C favoured", "225 to 250 °C": "self-limited growth, with solid C favoured", "275 to 650 °C": "self-limited growth"}, "°C": [100, 150, 200, 250, 300, 350, 400], "Ru in a cycle": [0, 0, 0.063, 0.85, 1.3, 1.4, 1.4], "Ru from the precursor alone, with no sink for its carbon": [0, 0, 0, 0, 0, 0, 0], "Ru from the precursor alone, if its residues can form solids, and its carbon graphite, with no barrier": [0, 0.025, 0.96, 15, 150, 1100, 6000], "C left in broken ligands by its first dose": [9.2, 10, 16, 13, 11, 9.0, 7.7], "at_200_°C_where_the_cycles_give_no_growth": {"left_on_each_nm2": {"O*": 10, "CH*": 7.6, "CHC*": 2.0, "CCO*": 0.23}, "most_limiting_step": "OH* + C* → COH*, in the dose and purge of H2O. Its barrier on the bare face is 1.41 eV. Made ten times faster both ways, it raises the growth a few cycles later from 0.063 to 0.19, the most of 24 tried that pile up no residue. Over the last 20 of 200 more cycles the mean growth is 0.19 with that haste, and 0.063 without."}}, "r²SCAN+rVV10": {"outcomes": {"50 to 225 °C": "no growth of Ru, with solid C favoured", "250 to 275 °C": "self-limited growth, with solid C favoured", "300 to 650 °C": "self-limited growth"}, "°C": [100, 150, 200, 250, 300, 350, 400], "Ru in a cycle": [0, 0, 0.012, 0.25, 1.2, 1.6, 1.9], "Ru from the precursor alone, with no sink for its carbon": [0, 0.0057, 0, 0, 0, 0, 0], "Ru from the precursor alone, if its residues can form solids, and its carbon graphite, with no barrier": [0, 0.0072, 0.12, 2.3, 28, 240, 1400], "C left in broken ligands by its first dose": [9.2, 9.1, 10, 15, 12, 12, 11], "at_225_°C_where_the_cycles_give_no_growth": {"left_on_each_nm2": {"O*": 12, "CH*": 7.2, "CHC*": 2.2, "H*": 0.49}, "most_limiting_step": "OH* + C* → COH*, in the dose and purge of H2O. Its barrier on the bare face is 1.58 eV. Made ten times faster both ways, it raises the growth a few cycles later from 0.061 to 0.27, the most of 21 tried that pile up no residue. Over the last 20 of 200 more cycles the mean growth is 0.27 with that haste, and 0.061 without."}}, "optB88-vdW": {"outcomes": {"50 to 200 °C": "no growth of Ru, with solid C favoured", "225 to 275 °C": "self-limited growth, with solid C favoured", "300 to 650 °C": "self-limited growth"}, "°C": [100, 150, 200, 250, 300, 350, 400], "Ru in a cycle": [0, 0, 0.067, 0.8, 1.1, 1.4, 1.4], "Ru from the precursor alone, with no sink for its carbon": [0, 0.013, 0, 0, 0, 0, 0], "Ru from the precursor alone, if its residues can form solids, and its carbon graphite, with no barrier": [0, 0.043, 1.3, 14, 160, 1000, 5100], "C left in broken ligands by its first dose": [9.1, 9.3, 13, 11, 9.2, 8.0, 7.0], "at_200_°C_where_the_cycles_give_no_growth": {"left_on_each_nm2": {"O*": 9.1, "CH*": 5.4, "CHC*": 2.2, "CCO*": 0.83}, "most_limiting_step": "OH* + C* → COH*, in the dose and purge of H2O. Its barrier on the bare face is 1.40 eV. Made ten times faster both ways, it raises the growth a few cycles later from 0.067 to 0.23, the most of 21 tried that pile up no residue. Over the last 20 of 200 more cycles the mean growth is 0.23 with that haste, and 0.067 without."}}, "RPBE": {"outcomes": {"50 to 650 °C": "no growth of Ru"}, "°C": [100, 150, 200, 250, 300, 350, 400], "Ru in a cycle": [0, 0, 0, 0, 0, 0, 0], "Ru from the precursor alone, with no sink for its carbon": [0, 0, 0, 0, 0, 0, 0], "Ru from the precursor alone, if its residues can form solids, and its carbon graphite, with no barrier": [0, 0, 0, 0, 0, 0, 0], "C left in broken ligands by its first dose": [0, 0, 0, 0, 0, 0, 0], "at_400_°C_where_the_cycles_give_no_growth": {"left_on_each_nm2": {"O*": 12}}}, "rev-vdW-DF2, if every adsorbate crowds every other": {"50 to 200 °C": "no growth of Ru, with solid C favoured", "225 to 250 °C": "no growth of Ru", "275 °C": "no growth of Ru, with solid C favoured", "300 to 325 °C": "no growth of Ru", "350 to 575 °C": "no growth of Ru, with solid RuO2 favoured", "600 to 650 °C": "no growth of Ru"}}, "one_simulated_cycle": {"about": "Cycle 3 of rev-vdW-DF2's simulation at 350 °C, on each nm². Only the largest amounts are given.", "doses": [{"dose": "Ru(acac)3", "gases_given_off_less_taken_up": {"H2(g)": 14, "CO(g)": 7.9, "CO2(g)": 5.4, "Ru(acac)3(g)": -1.4, "H2O(g)": 0.048}, "left_after_its_purge": {"O*": 3.6, "C2*": 2.5, "C*": 1.6, "CHC*": 0.42, "CH*": 0.24}}, {"dose": "H2O", "gases_given_off_less_taken_up": {"H2(g)": 25, "H2O(g)": -25, "CO2(g)": 6.7, "CO(g)": 1.0}, "left_after_its_purge": {"O*": 14}}]}, "simulated_window_up_to_400_°C": {"rev-vdW-DF2": "275 to 400 °C", "r²SCAN+rVV10": "300 to 400 °C", "optB88-vdW": "300 to 400 °C", "RPBE": "none", "agreement": "The functionals disagree on whether there is one.", "rev-vdW-DF2, if every adsorbate crowds every other": "none", "what the precursor's own deposition leaves of each window if its carbon can also become graphite with no barrier": {"rev-vdW-DF2": "none", "r²SCAN+rVV10": "none", "optB88-vdW": "none"}, "caveat": "Within rev-vdW-DF2's window, a long dose of the precursor by itself favours solid C. It might go on decomposing on that solid, which the model can't show, so a real window may end far lower.", "solids_within_a_cycle": "At 350 °C rev-vdW-DF2 favours solid C after Ru(acac)3, by 0.81 eV an atom; and RuO2 after H2O, by 0.19 eV an atom. The model keeps such atoms on top, for another dose to remove, so a real film may be less pure, or that solid.", "self-limited growth, without the window's other conditions": {"rev-vdW-DF2": "225 to 400 °C", "r²SCAN+rVV10": "250 to 400 °C", "optB88-vdW": "225 to 400 °C", "RPBE": "none"}}}